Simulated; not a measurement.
{"property": "XPS core-level shifts at a defect", "host": "wurtzite GaN", "formula": "GaN", "space_group": "P6_3mc", "defect": "As on a site of N next to P on a site of N", "symbol": "As_N–P_N(+2)", "charge": 2, "series": ["Core-level shifts of As in wurtzite GaN", "Core-level shifts of P in wurtzite GaN", "Core-level shifts of the host's atoms around a guest on a site of N next to P on a site of N in wurtzite GaN"], "method": "Every value is calculated by DFT, and not measured, in the plane-wave PAW program VASP 6.6.1. The cell has 156 sites, on a lattice from r²SCAN in our DFT code, with one mean-value k-point, a cutoff of 410 eV, a finer grid for the density than usual and the PAW files As_GW, Ga_d_GW, N and P_GW. The start is the lowest state of this charge in an earlier search of many sites, shapes and spins, in r²SCAN and HSE06. Its relaxation is in the meta-GGA r²SCAN, as a closed shell. That state's bonds, charges and core levels are used to choose at most three atoms, within 5.5 Å of the defect. On that structure, r²SCAN, the screened hybrid HSE06 and the GGA PBEsol give each one's binding energy as the difference of two total energies (ΔSCF), without and with a whole core hole. Its electron leaves the cell, the valence electrons relax, and the atoms and the other core electrons are held. The hole has no spin, and there is no spin–orbit coupling. Such an energy holds a constant of the PAW file, so only its shift is given, from a reference in the same supercell. Our own code aligns each cell with the perfect one by its far atoms' core levels, and takes out the potential of a charged defect's images, as Kumagai and Oba's point charges (Phys. Rev. B 89, 195205) in the crystal's calculated static permittivity. Bader charges are from critic2, with the smooth valence density summed in the whole density's basins, so they can differ from all-electron ones. The warm-ups start from neutral atoms' density, which in a charged cell draws a harmless warning from VASP's mixer (BRMIX).", "definitions": "A positive shift is to a higher binding energy. It's that between two peaks of one sample, with one Fermi level, in the limit of few defects. A defect that moves the Fermi level also moves all the peaks together, which isn't counted. A charged defect's own potential is counted, with no screening by free carriers or by a nearby defect of the other sign. The initial-state part is from the Kohn–Sham core level in the ground state, and the screening part is the rest, which is negative where the electrons screen the hole better than at the reference. The final state is the one that an SCF with a closed shell reached, and there are no satellites, widths or intensities. Few atoms lie beside a dilute defect, so a shift doesn't show that its peak could be seen. A small v is a vacancy.", "lab_check": "This method missed its lab check, whose mark was a mean miss of 25%. On 36 shifts of a host's atom with one or two known bonds changed, r²SCAN's mean miss was 0.63 eV, or 56% of the measured shifts' mean size (59% in HSE06 and 52% in PBEsol). Of the 34 that were measured at 0.3 eV or more, it gave 33 the right sign and 1 almost no shift, but it gave the smaller shift of Si–H in silicon the wrong sign. All are lines of O, C, Si, Ge or As, so no metal's line was checked, and none was measured at a lone defect in a bulk crystal. They are of the same bond at a surface, at an interface or in a film, where its strain, screening and charge differ. Our shift was too large in 13 of the 14 where our defect was charged (mostly O–H), and too small in 15 of the 22 where it was neutral. On 6 shifts between two forms of a guest, mostly in heavily doped or implanted samples, r²SCAN's mean miss was 2.55 eV (89%), with every sign right. Most of that miss is from two shifts in SiO₂ between forms of opposite charge, which it made about 2.5 times too large.", "known_error": "In our tests in r²SCAN, a cell about twice as large moved 35 shifts at 16 charged defects by a mean 0.02 eV (1.5% of their mean size) and at most 0.08, and 12 shifts at 6 neutral ones by a mean 0.04 eV (6%) and at most 0.15, at a deep defect in silicon. A cutoff of 600 eV with harder PAW files for the light elements moved 20 shifts by a mean 0.01 eV (0.7%). Like atoms' core levels in the perfect cells differ by up to 0.04 eV, and mostly by under 0.01, so a shift of under 0.1 eV means little. Searching 61 defects again, with three times the random moves, found a lower state at 7 of their 183 stable charges (4%).", "notes": ["This PAW file for As freezes the shallow 3d shell that holds the hole, which can put its shifts off, above all beside O or F. ", "In our tests on a few gas molecules, the frozen core of this PAW file for P made P 2p shifts about 8% larger than all-electron ΔSCF's in PySCF."], "lines": [{"line": "As 3d", "atom": "As1", "which": "the defect's own As", "neighbours_in_r²SCAN": "4 Ga at 2.31 to 2.52 Å and 1 P at 2.46 Å", "Bader_charge_in_r²SCAN_e": -0.63, "against": "the line of As_Ga(+2) in the same crystal", "note": "With the hole the far atoms feel only part of the charge that they do of a hole in the perfect crystal (64% in r²SCAN and 67% in PBEsol). So some charge may have fallen towards that hole, or another final state may lie close by, and this shift is less sure.", "shift_eV": {"r²SCAN": -3.1, "HSE06": -3.01, "PBEsol": -2.85}, "agreement_between_methods": "The three methods agree on the sign. They span 0.25 eV, or 8% of their mean size.", "parts_in_r²SCAN_eV": {"initial_state": -2.85, "screening": -0.25}, "alignment_and_images_included_in_r²SCAN_eV": 0.09, "reference_sites_in_r²SCAN": [{"neighbours": "4 N at 1.83 to 1.84 Å", "Bader_charge_e": 2.1}]}, {"line": "P 2p", "atom": "P2", "which": "the defect's own P", "neighbours_in_r²SCAN": "4 Ga at 2.26 to 2.48 Å and 1 As at 2.46 Å", "Bader_charge_in_r²SCAN_e": -0.83, "against": "the line of P_Ga(+2) in the same crystal", "note": "With the hole the far atoms feel only part of the charge that they do of a hole in the perfect crystal (64% in r²SCAN and 64% in PBEsol). So some charge may have fallen towards that hole, or another final state may lie close by, and this shift is less sure.", "shift_eV": {"r²SCAN": -4.14, "HSE06": -4.14, "PBEsol": -3.83}, "agreement_between_methods": "The three methods agree on the sign. They span 0.31 eV, or 8% of their mean size.", "parts_in_r²SCAN_eV": {"initial_state": -3.32, "screening": -0.82}, "alignment_and_images_included_in_r²SCAN_eV": 0.1, "reference_sites_in_r²SCAN": [{"neighbours": "4 N at 1.69 to 1.70 Å", "Bader_charge_e": 3.33}]}, {"line": "Ga 2p", "atom": "Ga4", "which": "the Ga whose bonds the defect changes most, or one of several such, which is on or near a site of its own, 2.3 Å from the nearest part of the defect", "neighbours_in_r²SCAN": "2 N at 1.85 Å, 1 P at 2.26 Å, 1 As at 2.33 Å and 1 Ga at 2.70 Å", "Bader_charge_in_r²SCAN_e": 1.28, "against": "the line of Ga in the perfect crystal", "shift_eV": {"r²SCAN": 1.29, "HSE06": 1.37, "PBEsol": 1.23}, "agreement_between_methods": "The three methods agree on the sign. They span 0.14 eV, or 11% of their mean size.", "parts_in_r²SCAN_eV": {"initial_state": 1.88, "screening": -0.59}, "alignment_and_images_included_in_r²SCAN_eV": 0.76, "reference_sites_in_r²SCAN": [{"neighbours": "4 N at 1.95 Å", "Bader_charge_e": 1.61}]}], "structure_in_r²SCAN": {"shape": "One As lies 0.38 Å from a 4-fold site of N, with 4 Ga at 2.31 to 2.52 Å and 1 P at 2.46 Å. One P lies 0.37 Å from a 4-fold site of N, with 4 Ga at 2.26 to 2.48 Å and 1 As at 2.46 Å. Those two atoms are 2.46 Å apart.", "largest_force_eV_per_Å": 0.02, "triplet_above_the_closed_shell_at_this_structure_and_k_point_eV": 1.65, "nearest_and_most_shifted_atoms": {"columns": "atom, x, y and z (Å from the defect's middle), Bader charge (e), and initial-state shift (eV; As 3d, Ga 2p, N 1s and P 2p) from its own site in the perfect crystal, or for one of the defect's own atoms from its reference", "rows": ["As1 -1.228 0.000 -0.009 -0.63 -2.85", "P2 1.229 0.001 0.010 -0.83 -3.32", "Ga3 1.558 -2.074 0.834 +1.47 +0.95", "Ga4 0.058 1.567 1.144 +1.28 +1.88", "Ga5 1.571 0.076 -2.226 +1.49 +0.92", "Ga6 -1.567 -2.118 0.852 +1.45 +0.99", "Ga7 -1.571 0.076 -2.303 +1.47 +0.95", "Ga8 3.295 1.114 0.807 +1.49 +1.33", "Ga9 -3.325 1.131 0.816 +1.48 +1.37", "N10 0.001 -2.906 0.068 -1.59 +0.57", "N11 0.011 1.067 -2.735 -1.60 +0.53", "N12 1.576 -1.818 -2.589 -1.60 +0.62", "N13 -1.579 -1.825 -2.614 -1.60 +0.60", "N14 0.017 3.057 0.053 -1.57 +0.90", "N15 1.587 -1.833 2.745 -1.60 +0.71", "N16 0.007 1.056 2.917 -1.57 +0.94", "N17 -4.720 0.060 0.065 -1.58 +0.97"]}, "references": {"As_Ga(+2)": "One As lies on a 4-fold site of Ga, with 4 N at 1.83 to 1.84 Å.", "P_Ga(+2)": "One P lies on a 4-fold site of Ga, with 4 N at 1.69 to 1.70 Å."}, "primitive_cell_Å": ["3.1839 0.0000 0.0000", "-1.5920 2.7574 0.0000", "0.0000 0.0000 5.1846"], "supercell_matrix": [[3, -1, 1], [-2, -3, 2], [1, -2, -2]], "nearest_image_Å": 12.6}, "run_times": ["r²SCAN relaxation in VASP, with core levels and a triplet's single point, 3 runs (156 atoms): 820 to 1,460 s each on 16 vCPUs (AMD EPYC, Intel Xeon).", "r²SCAN relaxation of the perfect cell in VASP, with core levels (156 atoms): 701 s on 16 vCPUs (AMD EPYC).", "r²SCAN single point in VASP, and its Bader charges in critic2, 4 runs (156 atoms): 484 to 612 s each on 16 vCPUs (AMD EPYC).", "r²SCAN single points without a core hole and with each, in VASP, from a semilocal warm-up, 5 runs (156 atoms): 570 to 2,113 s each on 16 vCPUs (AMD EPYC).", "HSE06 single point without a core hole, in VASP, from a semilocal warm-up, 4 runs (156 atoms): 2,065 to 3,015 s each on 16 vCPUs (AMD EPYC, Intel Xeon).", "HSE06 single point with a core hole, in VASP, from a semilocal warm-up, 7 runs (156 atoms): 1,604 to 4,331 s each on 16 vCPUs (AMD EPYC, Intel Xeon).", "PBEsol single points without a core hole and with each, in VASP, from a semilocal warm-up, 5 runs (156 atoms): 443 to 991 s each on 16 vCPUs (AMD EPYC).", "PBEsol single point without a core hole, in VASP, from a semilocal warm-up (156 atoms): 181 s on 16 vCPUs (Intel Xeon)."]}